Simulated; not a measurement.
{"title": "A matched pair for the selective deposition of Mo: MoO₂Cl₂, with SiMe₂(nBu)(NMe₂) as the inhibitor, on TiN(100) and on Al₂O₃", "precursor": "MoO₂Cl₂ [dichlorodioxomolybdenum]", "inhibitor": "SiMe₂(nBu)(NMe₂) [butyl(dimethylamino)dimethylsilane]", "co-reactant": "H₂ [hydrogen]", "series": ["Selective deposition: MoO₂Cl₂ [dichlorodioxomolybdenum], after each inhibitor, on two surfaces. The first is bare TiN(100), and the second is amorphous Al₂O₃ with 7.2 OH per nm²"], "method": "Plane-wave PAW DFT, on periodic slabs. Learned potentials quenched any glass and proposed the poses and paths, and r²SCAN+rVV10 refined the lowest, so it gives the structures, bond lengths and charges. The other functionals' energies are single points on those structures, with hybrids only where the slab has a gap. A lower pose or path may exist, and only a few sorts of first reaction were searched. On a layer those were up to three sorts at what is left of the surface, and one attack on the inhibitor.", "known_errors": "Such calculations failed our test of whether they predict a measured selectivity. A kinetic rule, which we fixed beforehand, turned their energies into a call of growth on one surface, on the other, or with no selectivity. It was right for 22 of 50 published cases (44%), where always saying “no selectivity” is right for 25. Of the 25 selective cases it got 6 and had 3 backwards, and it called 9 of the other 25 selective. Where all the functionals agreed it was right for 19 of 38. On 24 further cases it got 11, as does that same guess. This tests the slabs, the energies and that rule together, and says nothing of any one energy's accuracy. The simpler comparisons of rates that are given here weren't tested themselves, and neither they nor the methods' agreement should be read as a forecast of whether or where a film grows. Each surface is one small, ideal patch, which is taken to stay as it is. A rate is that of the most reactive site that was found, however scarce, so a face with few such sites can seem as reactive as one with many. Steps, grain boundaries, dirt, later reactions, the precursor's decomposition in the gas and the growth of nuclei are left out, so a ratio of first steps' rates isn't a film's selectivity. This method's transition states missed our check against measurements: r²SCAN+rVV10 put 18 of 19, mostly of small molecules on silicon and metals, lower against the gas than experiments do, and was off by 0.38 eV on average (76% of their mean size, or 3.7 decades in a rate at 250 °C), and rev-vdW-DF2 by 0.30 eV (59%). A second check judged r²SCAN+rVV10's mean errors by pass marks that we fixed beforehand. Its measurements are mostly of small molecules, and its desorptions mostly of weakly bound ones, near 200 K. The 55 free-energy barriers to desorption from metals were 22% off, mostly too high, which passes, but is no better than guessing one value for all (rev-vdW-DF2 was 30% off, mostly too low, and misses). Without Au and Ag r²SCAN+rVV10's error is 32%, which would miss. The 31 on bare oxides and graphite were 18% off, which passes (rev-vdW-DF2 was 29% off, and misses). The 20 prefactors of desorption were 1.5 decades off, mostly too high, which only just passes, but is no better than guessing one value for all. The 16 free-energy barriers to a first reaction on metals were 26% off, mostly too low, which misses (rev-vdW-DF2 was 26% off, mostly too low, and misses). The 14 free-energy barriers to a layer's decomposition on metals were 51% off, mostly too high, which misses, and is no better than guessing one value for all (rev-vdW-DF2 was 50% off, and misses). The worst was four times too high, in a perfect layer that left its fragments no free site, and 3 more layers gave no value. The 10 chances that a precursor reacts at a collision were 4.2 decades off, too high in 8, which misses, and is no better than guessing one value for all (rev-vdW-DF2 was 4.0 decades off, too high in 8, and misses). About half of those references are our estimates from the dose that saturates a face, whereas the calculation is for its best site. The 12 chances that H₂ or CH₄ reacts at a collision with a metal were 1.6 decades off, too high in 12, which passes (rev-vdW-DF2 was 1.0 decades off, too high in 10, and passes). The 43 full layers' densities were 27% off, which misses. On metals the outcome was right for 42 of 43 molecules that react on heating, and 18 of 27 that leave whole, which misses. Another 5 of its slowest cases hadn't ended. No rate was checked for a precursor of Mo, Ru or Hf, on a native oxide, or for any precursor on a layer. The Al₂O₃ slab isn't in its lowest form. The values here count from the slab as it was prepared, unless they say otherwise.", "definitions": "Energies are electronic ones, in eV, with no zero-point term. A binding energy, a top and a reaction energy count from the surface and the molecule apart, and are negative where they lie lower. A reaction's top is its highest saddle, or what stands in for one, and its products may lie higher still. Its barrier is that top above the whole molecule's bound state, as it's given. No barrier was searched between that state and the gas or a path's start, so the desorption barrier is taken as the binding's size. A reaction's values are those of the site where its path was followed, and its product may lie lower at another. A table of the fastest reaction's rates takes each method's own fastest at each temperature. But on a layer each reaction's way in from the gas was followed too, and gives the top where it's the harder step. A layer's loss counts from the intact layer, with any co-reactant apart. It's that of one of the better-held molecules, so a weaker one may go sooner, and the last ones later. A method that has no value for it is given r²SCAN+rVV10's in the fates. Those and the uptakes are a freshly dosed layer's, before any co-reactant. A star marks what is bound to the surface, and ·H a molecule or ligand that has taken up a hydrogen.", "rates": {"about": "Rates are by transition-state theory, from each named method's energies on r²SCAN+rVV10's structures, with a value for each temperature. The spread is the range of the methods' logarithms. rev-vdW-DF2 and optB88-vdW are close kin, so their agreement shows little. Gases are ideal, with their translation, rigid rotation, symmetry number and spin. Calculated vibrations are r²SCAN+rVV10's harmonic ones, of the whole molecule and of the surface's light atoms that it engages. A small imaginary one counts as real, and any under 50 cm⁻¹ is raised to that. Estimated vibrations come from a rule of ours, which turns a gas's rigid motions into soft vibrations and is fitted to calculated ones, so their prefactors are only typical ones. On 919 calculated states, most of them outside that fit, it misses the free energy's thermal part by 12% on average (about 13-fold in a rate at 280 °C), and by far more with bulky ligands, so it's shifted to match a like calculated state where there is one. Every site is taken to cover 0.2 nm², to match the calculated one, to ignore its neighbours and to trap each molecule that strikes it while it's empty. Desorption follows from that by detailed balance. “At once” marks a constant over kT/h, about 10¹³ s⁻¹, where this theory fails and no spread is given. A reaction's rate is how fast an unreacted site is converted for good, if that were its only reaction. A product can fall back until its by-product leaves, or until a further step uses it up, which is assumed to take a second. Only the time that a site spends unreacted is counted, so a rate can exceed that step's. A layer's group that leaves as a molecule counts as lost only once it's in the gas. An H atom that splits off an arriving molecule on a metal is assumed not to return. The rate includes the wait for a molecule, so it can't exceed the collisions, and methods that all reach that limit may still differ on the barrier. Tunnelling, other conformers and a weakly bound molecule's free gliding are left out, so the spread isn't the whole error. These are single steps on an ideal face, and not rates of growth.", "celsius": [250, 400, 550], "pressures_Pa": {"precursor": 10, "inhibitor": 100, "co-reactant": 100}}, "surfaces": {"TiN(100)": {"is": "bare TiN(100)", "work_function_eV": {"r²SCAN+rVV10": 2.79}}, "Al₂O₃": {"is": "amorphous Al₂O₃ with 7.2 OH per nm²", "note": "This is one patch of 1.1 nm² of one glass, whose sites differ from each other and from other patches'.", "slab's_band_edges_from_the_vacuum_eV": {"r²SCAN+rVV10": {"highest_filled": -6.72, "lowest_empty": -2.13}, "HSE06-D3(BJ)": {"highest_filled": -7.6, "lowest_empty": -1.92}}}}, "precursor_on_the_clean_surfaces": {"TiN(100)": {"cell": "1.16 nm², 104 atoms before the gas, 3×3 k-points and 540 eV", "whole_molecule": {"held_by": "2 bonds between its O and the face's Ti, 1 bond between its Mo and the face's N and 2 bonds between its Cl and the face's Ti", "shortest_distances_Å": {"its O to the face's Ti": 1.91, "its Mo to the face's N": 2.03, "its Cl to the face's Ti": 2.45}, "its_most_stretched_bond": "Mo–Cl, by 13%", "bader_charge_of_the_bound_molecule_e": -1.6, "binding_energy_eV": {"r²SCAN+rVV10": -4.87, "rev-vdW-DF2": -4.16, "optB88-vdW": -4.36, "spread": "0.71 eV (15%)"}, "vibrations": "calculated", "desorption": {"log10_prefactor_per_second_at_400_C": 18.5, "log10_rate_constant_per_second": {"r²SCAN+rVV10": [-27.1, -16.9, -10.5], "rev-vdW-DF2": [-20.3, -11.6, -6.1], "optB88-vdW": [-22.2, -13.1, -7.4], "spread": [6.8, 5.3, 4.4]}}}, "fastest_reaction_by_r²SCAN+rVV10_at_400_C": {"equation": "MoO₂Cl₂ → MoO₂Cl* + Cl*", "doubts": ["Some of these results are doubtful; see the notes after them."], "sort": "scission of its Mo–Cl bond", "lengths_at_its_top_Å": {"Mo–Cl, parting": 4.0}, "bader_charge_of_the_gas's_atoms_at_its_end_e": -1.69, "barrier_eV": {"r²SCAN+rVV10": 0.91, "rev-vdW-DF2": 0.9, "optB88-vdW": 0.88, "spread": "0.03 eV (3%)"}, "top_eV": {"r²SCAN+rVV10": -3.95, "rev-vdW-DF2": -3.25, "optB88-vdW": -3.48, "spread": "0.70 eV (18%)"}, "reaction_energy_eV": {"r²SCAN+rVV10": -4.26, "rev-vdW-DF2": -3.53, "optB88-vdW": -3.77, "spread": "0.73 eV (17%)"}, "vibrations": "calculated", "log10_prefactor_per_second_at_400_C": 12.6, "notes_on_the_results": {"doubts": ["By r²SCAN+rVV10 at 400 °C its product mostly falls back, so its rate rests on the assumed further step, and would be higher if that is quicker."]}}, "log10_rate_of_the_fastest_reaction_per_site_per_second": {"r²SCAN+rVV10": [-5.3, -4.0, -3.2], "rev-vdW-DF2": [-5.5, -4.2, -3.3], "optB88-vdW": [-5.2, -3.9, -3.1], "spread": [0.3, 0.3, 0.2]}}, "Al₂O₃": "It isn't given here."}, "inhibitor_on_the_clean_surfaces": {"TiN(100)": {"cell": "1.16 nm², 104 atoms before the gas, 3×3 k-points and 510 eV", "doubts": ["Some of these results are doubtful; see the notes after them."], "whole_molecule": {"held_by": "1 bond between its N and the face's Ti", "shortest_distances_Å": {"its N to the face's Ti": 2.55}, "its_most_stretched_bond": "Si–N, by 3%", "bader_charge_of_the_bound_molecule_e": -0.1, "binding_energy_eV": {"r²SCAN+rVV10": -1.53, "rev-vdW-DF2": -1.24, "optB88-vdW": -1.51, "spread": "0.29 eV (19%)"}, "vibrations": "calculated", "desorption": {"log10_prefactor_per_second_at_400_C": 20.2, "log10_rate_constant_per_second": {"r²SCAN+rVV10": [6.5, 9.6, 11.5], "rev-vdW-DF2": [9.3, 11.8, "at once"], "optB88-vdW": [6.7, 9.8, 11.7], "spread": [2.8, null]}}}, "fastest_reaction_by_r²SCAN+rVV10_at_400_C": {"equation": "SiMe₂(nBu)(NMe₂) → C₈H₂₀NSi* + H*, by C–H scission, on the face's metal atoms", "doubts": ["Some of these results are doubtful; see the notes after them."], "sort": "scission of one of its C–H bonds on the face's metal atoms", "lengths_at_its_top_Å": {"C–H, parting": 1.67}, "bader_charge_of_the_gas's_atoms_at_its_end_e": -1.13, "barrier_eV": {"r²SCAN+rVV10": 1.52, "rev-vdW-DF2": 1.53, "optB88-vdW": 1.55, "spread": "0.03 eV (2%)"}, "top_eV": {"r²SCAN+rVV10": -0.01, "rev-vdW-DF2": 0.29, "optB88-vdW": 0.04, "spread": "0.30 eV"}, "reaction_energy_eV": {"r²SCAN+rVV10": -1.37, "rev-vdW-DF2": -0.84, "optB88-vdW": -1.2, "spread": "0.53 eV (39%)"}, "vibrations": "calculated", "log10_prefactor_per_second_at_400_C": 12.4, "notes_on_the_results": {"doubts": ["By r²SCAN+rVV10 at 400 °C its H could return within a second, so its rate holds only if that H is carried off.", "On its path the molecule comes near its periodic image, so the values include that contact."]}}, "log10_rate_of_the_fastest_reaction_per_site_per_second": {"r²SCAN+rVV10": [-2.3, -2.4], "rev-vdW-DF2": [-5.0, -4.6, -4.2], "optB88-vdW": [-2.6, -2.7, -2.7]}, "other_reactions": [{"equation": "SiMe₂(nBu)(NMe₂) → C₈H₂₀NSi* + H*, by C–H scission, with the H going to the face's N", "doubts": ["Some of these results are doubtful; see the notes after them."], "r²SCAN+rVV10": {"top_eV": -0.36, "reaction_energy_eV": -0.71}, "notes_on_the_results": {"doubts": ["At 400 °C its product mostly falls back.", "On its path the molecule comes near its periodic image, so the values include that contact."]}}, {"equation": "SiMe₂(nBu)(NMe₂) → SiMe₂(nBu)* + NMe₂*", "doubts": ["Some of these results are doubtful; see the notes after them."], "r²SCAN+rVV10": {"top_eV": -0.2, "reaction_energy_eV": -0.62}, "notes_on_the_results": {"doubts": ["At 400 °C its product mostly falls back.", "On its path the molecule comes near its periodic image, so the values include that contact.", "Its reaction energy is that of a lower form of the product, to which no way was calculated."]}}], "notes_on_the_results": {"doubts": ["The bound molecule comes within 2.4 Å of its periodic image, so its energy includes that contact."]}}, "Al₂O₃": {"cell": "2.22 nm², 222 atoms before the gas, 1×1 k-points and 540 eV", "whole_molecule": {"held_by": "1 bond between its N and the face's Al", "shortest_distances_Å": {"its N to the face's Al": 2.11}, "its_most_stretched_bond": "Si–N, by 6%", "bader_charge_of_the_bound_molecule_e": 0.03, "binding_energy_eV": {"r²SCAN+rVV10": -1.42, "rev-vdW-DF2": -1.25, "optB88-vdW": -1.59, "HSE06-D3(BJ)": -1.47, "ωB97M-V": -1.57, "spread": "0.34 eV (24%)"}, "vibrations": "calculated", "desorption": {"log10_prefactor_per_second_at_400_C": 20.7, "log10_rate_constant_per_second": {"r²SCAN+rVV10": [8.9, 11.5, 13.2], "rev-vdW-DF2": [10.5, 12.8, "at once"], "optB88-vdW": [7.2, 10.2, 12.1], "HSE06-D3(BJ)": [8.4, 11.2, 12.9], "ωB97M-V": [7.4, 10.4, 12.3], "spread": [3.3, 2.6, null]}}}, "fastest_reaction_by_r²SCAN+rVV10_at_400_C": {"equation": "O–H* + SiMe₂(nBu)(NMe₂) → O–SiMe₂(nBu)* + HNMe₂", "doubts": ["Some of these results are doubtful; see the notes after them."], "sort": "exchange of its NMe₂ with the face's O–H", "lengths_at_its_top_Å": {"O–H, parting": 2.31, "H–N, forming": 1.03, "Si–O, forming": 1.84}, "barrier_eV": {"r²SCAN+rVV10": 0.99, "rev-vdW-DF2": 0.94, "optB88-vdW": 1.01, "HSE06-D3(BJ)": 1.01, "ωB97M-V": 1.11, "spread": "0.17 eV (17%)"}, "top_eV": {"r²SCAN+rVV10": -0.44, "rev-vdW-DF2": -0.31, "optB88-vdW": -0.59, "HSE06-D3(BJ)": -0.46, "ωB97M-V": -0.46, "spread": "0.28 eV (64%)"}, "reaction_energy_with_the_by_product_in_the_gas_eV": {"r²SCAN+rVV10": -1.19, "rev-vdW-DF2": -1.07, "optB88-vdW": -1.29, "HSE06-D3(BJ)": -1.29, "ωB97M-V": -1.24, "spread": "0.22 eV (18%)"}, "desorption_barrier_of_the_by_product_eV": {"r²SCAN+rVV10": 0.41, "rev-vdW-DF2": 0.37, "optB88-vdW": 0.49, "HSE06-D3(BJ)": 0.43, "ωB97M-V": 0.42, "spread": "0.12 eV (29%)"}, "vibrations": "calculated", "log10_prefactor_per_second_at_400_C": 12.1, "notes_on_the_results": {"doubts": ["Another proposed path, which might be lower, came to nothing in DFT."]}}, "log10_rate_of_the_fastest_reaction_per_site_per_second": {"r²SCAN+rVV10": [-1.0, -1.6, -1.9], "rev-vdW-DF2": [-2.2, -2.5, -2.7], "optB88-vdW": [0.5, -0.5, -1.0], "HSE06-D3(BJ)": [-0.8, -1.4, -1.8], "ωB97M-V": [-0.7, -1.4, -1.8], "spread": [2.7, 2.0, 1.7]}, "other_reactions": [{"equation": "SiMe₂(nBu)(NMe₂) → SiMe₂(nBu)* + NMe₂*", "r²SCAN+rVV10": {"top_eV": 0.13, "reaction_energy_eV": 0.01}, "notes_on_the_results": {"doubts": ["At 400 °C its product mostly falls back."]}}]}}, "inhibitor_layers": {"TiN(100)": {"form": "a layer of SiC₈H₂₀N from SiMe₂(nBu)(NMe₂), held by C–Ti and N–Ti bonds (SiMe₂(nBu)(NMe₂) → SiC₈H₂₀N* + ½ H₂)", "molecules_in_the_cell": 3, "molecules_per_nm2": 1.7, "height_Å": 6.1, "bonds_to_the_face": {"C–Ti": {"for_each_molecule": 1.0, "mean_Å": 2.22}, "N–Ti": {"for_each_molecule": 1.0, "mean_Å": 2.45}}, "share_of_the_face_hidden_from_above": 0.88, "widest_opening_from_above_Å": 2.2, "widest_opening_with_one_missing_Å": 6.0, "energy_of_adding_the_first_eV": {"r²SCAN+rVV10": -1.32, "rev-vdW-DF2": -0.94, "optB88-vdW": -1.22, "spread": "0.38 eV (29%)"}, "notes_on_the_results": {"doubts": ["By r²SCAN+rVV10 this form wouldn't be taken up in 100 s at 100 Pa and then stay for a second, between 100 and 300 °C, so the layer may not form."]}}, "Al₂O₃": {"form": "a layer of SiC₆H₁₅ from SiMe₂(nBu)(NMe₂), held by Si–O bonds, in place of some of the face's H (SiMe₂(nBu)(NMe₂) + H* → SiC₆H₁₅* + C₂H₇N)", "molecules_in_the_cell": 3, "molecules_per_nm2": 2.7, "height_Å": 5.5, "bonds_to_the_face": {"Si–O": {"for_each_molecule": 1.0, "mean_Å": 1.64}}, "share_of_the_face_hidden_from_above": 0.95, "widest_opening_from_above_Å": 0.9, "widest_opening_with_one_missing_Å": 3.7, "face's_protons_left_in_the_cell": {"O–H": 5}, "energy_of_adding_the_first_eV": {"r²SCAN+rVV10": -1.36, "rev-vdW-DF2": -1.24, "optB88-vdW": -1.48, "HSE06-D3(BJ)": -1.48, "ωB97M-V": -1.41, "spread": "0.24 eV (18%)"}, "loss_by_heat": {"equation": "C₆H₁₅OSi* + H* → C₆H₁₆OSi", "doubts": ["Some of these results are doubtful; see the notes after them."], "top_eV": {"r²SCAN+rVV10": 0.44, "rev-vdW-DF2": 0.36, "optB88-vdW": 0.36, "HSE06-D3(BJ)": 0.47, "ωB97M-V": 0.53, "spread": "0.17 eV (39%)"}, "reaction_energy_with_the_by_product_in_the_gas_eV": {"r²SCAN+rVV10": 1.52, "rev-vdW-DF2": 1.29, "optB88-vdW": 1.64, "HSE06-D3(BJ)": 1.66, "ωB97M-V": 1.66, "spread": "0.37 eV (24%)"}, "vibrations": "calculated", "log10_rate_per_molecule_per_second": {"r²SCAN+rVV10": [6.0, 9.0, 10.5], "rev-vdW-DF2": [8.2, 10.5, 11.3], "optB88-vdW": [4.8, 8.1, 10.1], "HSE06-D3(BJ)": [4.7, 8.0, 9.9], "ωB97M-V": [4.6, 7.9, 9.8], "spread": [3.6, 2.6, 1.5]}, "notes_on_the_results": {"doubts": ["The layer is crowded, in that its weakest molecule gains 0.4 eV less than a lone one in r²SCAN+rVV10. Any one molecule's loss can relieve that, so a fast loss may only thin the layer."]}}, "loss_by_H₂": {"equation": "C₆H₁₅OSi* + H₂ → C₆H₁₆OSi + H*", "doubts": ["Some of these results are doubtful; see the notes after them."], "top_eV": {"r²SCAN+rVV10": 1.79, "rev-vdW-DF2": 1.78, "optB88-vdW": 1.85, "HSE06-D3(BJ)": 1.75, "ωB97M-V": 1.85, "spread": "0.10 eV (6%)"}, "reaction_energy_with_the_by_product_in_the_gas_eV": {"r²SCAN+rVV10": 2.24, "rev-vdW-DF2": 2.08, "optB88-vdW": 2.49, "HSE06-D3(BJ)": 2.22, "ωB97M-V": 2.32, "spread": "0.41 eV (18%)"}, "vibrations": "calculated", "log10_rate_per_molecule_per_second": {"r²SCAN+rVV10": [-14.4, -10.4, -7.9], "rev-vdW-DF2": [-14.3, -10.4, -7.9], "optB88-vdW": [-15.1, -10.9, -8.3], "HSE06-D3(BJ)": [-14.1, -10.2, -7.7], "ωB97M-V": [-15.1, -10.9, -8.3], "spread": [1.0, 0.7, 0.6]}, "notes_on_the_results": {"doubts": ["The layer is crowded, in that its weakest molecule gains 0.4 eV less than a lone one in r²SCAN+rVV10. Any one molecule's loss can relieve that, so a fast loss may only thin the layer."]}}}}, "precursor_on_a_full_layer": {"TiN(100)": "It wasn't calculated, since this layer isn't shown to stay at any of these temperatures, by any of the methods.", "Al₂O₃": {"note": "These take the layer as given, though r²SCAN+rVV10 doesn't show it to stay at 250 or 400 or 550 °C.", "cell": "1.11 nm², with 174 atoms in the slab and its layer, 1×1 k-points and a cutoff of 540 eV", "whole_molecule": {"held_by": "no bond or hydrogen bond, going by distances", "shortest_distances_Å": {"its Mo to an inhibitor's H": 3.23}, "height_of_its_Mo_above_the_undisturbed_layer's_highest_heavy_atom_Å": -0.2, "bader_charge_of_the_bound_molecule_e": -0.02, "binding_energy_eV": {"r²SCAN+rVV10": -0.47, "rev-vdW-DF2": -0.37, "optB88-vdW": -0.57, "HSE06-D3(BJ)": -0.55, "ωB97M-V": -0.5, "spread": "0.20 eV (43%)"}, "vibrations": "estimated", "desorption": {"log10_rate_constant_per_second": {"r²SCAN+rVV10": ["at once", "at once", "at once"], "rev-vdW-DF2": ["at once", "at once", "at once"], "optB88-vdW": [12.3, "at once", "at once"], "HSE06-D3(BJ)": [12.5, "at once", "at once"], "ωB97M-V": [13.0, "at once", "at once"]}}}, "fastest_reaction_by_r²SCAN+rVV10_at_400_C": {"equation": "O–[C₆H₁₅Si]* + MoO₂Cl₂ → O–MoOCl₂(O[C₆H₁₅Si])*, where the inhibitor's group is in square brackets", "doubts": ["Some of these results are doubtful; see the notes after them."], "sort": "an attack across the Si–O bond that anchors the inhibitor", "lengths_at_its_top_Å": {"Si–O, parting": 1.65, "Si–O, forming": 3.16, "Mo–O, forming": 2.89}, "barrier_eV": {"r²SCAN+rVV10": 1.2, "rev-vdW-DF2": 1.28, "optB88-vdW": 1.29, "HSE06-D3(BJ)": 1.21, "ωB97M-V": 1.2, "spread": "0.09 eV (8%)"}, "top_eV": {"r²SCAN+rVV10": 0.72, "rev-vdW-DF2": 0.91, "optB88-vdW": 0.73, "HSE06-D3(BJ)": 0.65, "ωB97M-V": 0.7, "spread": "0.26 eV (36%)"}, "reaction_energy_eV": {"r²SCAN+rVV10": -0.72, "rev-vdW-DF2": -0.55, "optB88-vdW": -0.71, "HSE06-D3(BJ)": -0.79, "ωB97M-V": -0.62, "spread": "0.24 eV (33%)"}, "vibrations": "calculated and estimated", "log10_prefactor_per_second_at_400_C": 11.4, "notes_on_the_results": {"doubts": ["By r²SCAN+rVV10 at 400 °C its product mostly falls back, so its rate rests on the assumed further step, and would be higher if that is quicker.", "Its saddle wasn't followed down to the reactants and the products."]}}, "log10_rate_of_the_fastest_reaction_per_site_per_second": {"r²SCAN+rVV10": [-9.1, -9.3, -8.1], "rev-vdW-DF2": [-10.8, -10.6, -10.2], "optB88-vdW": [-9.1, -9.3, -9.1], "HSE06-D3(BJ)": [-8.4, -8.8, -8.9], "ωB97M-V": [-9.1, -9.2, -7.7], "spread": [2.4, 1.8, 2.5]}, "other_reactions": [{"equation": "O–H* + MoO₂Cl₂ → O–MoO₂Cl* + HCl", "doubts": ["Some of these results are doubtful; see the notes after them."], "r²SCAN+rVV10": {"top_eV": 1.1, "reaction_energy_with_the_by_product_in_the_gas_eV": 0.67}, "notes_on_the_results": {"doubts": ["Other bonds changed too, or an inhibitor was pushed up, and the energies include that."]}}]}}, "precursor_on_a_layer_with_one_molecule_missing": {"TiN(100)": "It wasn't calculated, since this layer isn't shown to stay at any of these temperatures, by any of the methods.", "Al₂O₃": {"note": "These take the layer as given, though r²SCAN+rVV10 doesn't show it to stay at 250 or 400 or 550 °C.", "cell": "1.11 nm², with 153 atoms in the slab and its layer, 1×1 k-points and a cutoff of 540 eV", "doubts": ["Some of these results are doubtful; see the notes after them."], "whole_molecule": {"held_by": "bonding of its Mo to the face's O and hydrogen bonding of its O to the face's H", "shortest_distances_Å": {"its O to the face's H": 2.06, "its Mo to the face's O": 2.17}, "height_of_its_Mo_above_the_undisturbed_layer's_highest_heavy_atom_Å": -1.5, "bader_charge_of_the_bound_molecule_e": -0.14, "binding_energy_eV": {"r²SCAN+rVV10": -1.01, "rev-vdW-DF2": -0.74, "optB88-vdW": -0.98, "HSE06-D3(BJ)": -1.15, "ωB97M-V": -1.07, "spread": "0.41 eV (41%)"}, "vibrations": "estimated", "desorption": {"log10_prefactor_per_second_at_400_C": 18.3, "log10_rate_constant_per_second": {"r²SCAN+rVV10": [8.6, 10.8, 12.2], "rev-vdW-DF2": [11.3, 12.8, "at once"], "optB88-vdW": [9.0, 11.1, 12.4], "HSE06-D3(BJ)": [7.3, 9.8, 11.3], "ωB97M-V": [8.1, 10.4, 11.8], "spread": [4.0, 3.0, null]}}}, "fastest_reaction_by_r²SCAN+rVV10_at_400_C": {"equation": "O–H* + MoO₂Cl₂ → O–MoO₂Cl* + HCl", "doubts": ["Some of these results are doubtful; see the notes after them."], "sort": "exchange of its Cl with the face's O–H", "lengths_at_its_top_Å": {"O–H, parting": 1.32, "H–Cl, forming": 1.46, "Mo–O, forming": 1.93}, "barrier_eV": {"r²SCAN+rVV10": 0.81, "rev-vdW-DF2": 0.84, "optB88-vdW": 0.85, "HSE06-D3(BJ)": 0.87, "ωB97M-V": 0.91, "spread": "0.10 eV (12%)"}, "top_eV": {"r²SCAN+rVV10": -0.2, "rev-vdW-DF2": 0.1, "optB88-vdW": -0.13, "HSE06-D3(BJ)": -0.28, "ωB97M-V": -0.16, "spread": "0.38 eV (190%)"}, "reaction_energy_with_the_by_product_in_the_gas_eV": {"r²SCAN+rVV10": -0.35, "rev-vdW-DF2": -0.2, "optB88-vdW": -0.37, "HSE06-D3(BJ)": -0.58, "ωB97M-V": -0.42, "spread": "0.38 eV (109%)"}, "desorption_barrier_of_the_by_product_eV": {"r²SCAN+rVV10": 0.25, "rev-vdW-DF2": 0.21, "optB88-vdW": 0.28, "HSE06-D3(BJ)": 0.25, "ωB97M-V": 0.25, "spread": "0.07 eV (28%)"}, "vibrations": "calculated and estimated", "log10_prefactor_per_second_at_400_C": 13.2, "notes_on_the_results": {"doubts": ["The search met a form of the layer that lies 0.16 eV below the one that it was given, and its energies count from that.", "Other bonds changed too, or an inhibitor was pushed up, and the energies include that."]}}, "log10_rate_of_the_fastest_reaction_per_site_per_second": {"r²SCAN+rVV10": [0.9, 0.4, 0.2], "rev-vdW-DF2": [-2.0, -1.8, -1.7], "optB88-vdW": [0.2, -0.1, -0.2], "HSE06-D3(BJ)": [1.7, 1.1, 0.7], "ωB97M-V": [0.5, 0.1, -0.1], "spread": [3.7, 2.9, 2.4]}, "other_reactions": [{"equation": "O–[C₆H₁₅Si]* + MoO₂Cl₂ → O–MoOCl₂(O[C₆H₁₅Si])*, where the inhibitor's group is in square brackets", "doubts": ["Some of these results are doubtful; see the notes after them."], "r²SCAN+rVV10": {"top_eV": 0.2, "reaction_energy_eV": -1.31}, "notes_on_the_results": {"doubts": ["At 400 °C its product mostly falls back.", "Its saddle wasn't followed down to the reactants and the products.", "The search met a form of the layer that lies 0.16 eV below the one that it was given, and its energies count from that.", "Other bonds changed too, or an inhibitor was pushed up, and the energies include that."]}}], "notes_on_the_results": {"doubts": ["A proton of the surface has already moved in the bound state, from which no path was searched, so a barrier from it is an upper limit, and a rate that waits on it a lower one.", "The search met a form of the layer that lies 0.16 eV below the one that it was given, and its energies count from that.", "Other bonds changed too, or an inhibitor was pushed up, and the energies include that."]}}}, "comparison": {"about": "These are calculated steps on ideal slabs, and no forecast of whether or where a film grows, even where the methods agree. A rule that we built on such steps called 22 of 50 published cases of selective deposition rightly (44%), where always saying “no selectivity” gets 25. What follows comes from the same states as the rates above. The precursor's uptake is how often an empty site gains it for at least a second. Where the bound molecule stays that long, every collision is assumed to count, less any that a calculated saddle before that state turns back. Otherwise it's the collisions times the chance of its likeliest reaction that leaves its central atom there. It has a range where a product can fall back or carry that atom off, or where the whole molecule, if it ignored its neighbours, would fill most sites but leaves within a second, as the further step that uses that state up takes a second or no time. Where r²SCAN+rVV10 has a by-product leave within that second, its calculated exit is the further step, and gives no range. By our own criterion the inhibitor stays where a lone molecule takes the layer's form within 100 s at 100 Pa, and then can't return to the gas within a second. A form that loses an H to a metal, or an acidic one to a bare metallic nitride's N or a metal's adsorbed O (whose hop to the metal is assumed), stays instead unless it's over 0.2 eV uphill in free energy, with that H adsorbed or gone as H₂ at 0.1 Pa, and always where we lack the H's energy. The layer is then taken to be complete, unless heat removes one of its molecules, or takes one over the top of a scission on a metal (other than a β hydrogen's), within a second, which may only thin it, and the precursor then has no rate. Nor has it where a form that wouldn't last crosses such a top, or loses one of two fragments other than H, sooner than it returns to the gas. Otherwise, where no form stays the surface is taken to be clean, though a few molecules may still break there, and where only another form does, whose layer wasn't calculated, the precursor has no rate. A layer is full by our own cut-off on what a further molecule gains, and a missing molecule's site is as it was before the inhibitor came. Further bonds, cross-links and reactions of a molecule's leftover ligands are left out, and only a few sorts of loss were searched. A form that has given off a by-product is assumed not to return, though on a hydroxylated oxide it might, by taking a neighbouring OH's proton.", "the_inhibitor's_fate": {"TiN(100)": {"r²SCAN+rVV10": ["reacts too slowly to stay", "reacts too slowly to stay", "reacts too slowly to stay"], "rev-vdW-DF2": ["reacts too slowly to stay", "reacts too slowly to stay", "doesn't stay"], "optB88-vdW": ["reacts too slowly to stay", "reacts too slowly to stay", "reacts too slowly to stay"]}, "Al₂O₃": {"r²SCAN+rVV10": ["thins or decomposes", "thins or decomposes", "thins or decomposes"], "rev-vdW-DF2": ["reacts too slowly to stay", "reacts too slowly to stay", "reacts too slowly to stay"], "optB88-vdW": ["thins or decomposes", "thins or decomposes", "thins or decomposes"], "HSE06-D3(BJ)": ["thins or decomposes", "thins or decomposes", "thins or decomposes"], "ωB97M-V": ["thins or decomposes", "thins or decomposes", "thins or decomposes"]}}, "at_400_C": {"the inhibitor": "By r²SCAN+rVV10, on TiN(100) the inhibitor reacts too slowly to stay, and on Al₂O₃ it thins or decomposes. On TiN(100) the inhibitor would react in about 10^2.3 s, so a longer dose or a slightly lower barrier would leave some of it. On Al₂O₃ heat removes a better-held molecule of the layer in about 10^-9 s (C₆H₁₅OSi* + H* → C₆H₁₆OSi, +1.5 eV). What that leaves can differ from the calculated gap. By rev-vdW-DF2, on Al₂O₃ it reacts too slowly to stay."}}, "run_times": {"about": "Measured hours of all the calculations that this pair draws on, most of which other records share. A card is a GPU.", "programs": ["dft", "dft", "PET-MAD-S 1.6.0", "dft-python", "simple-dftd3 1.7"], "r²SCAN+rVV10": {"core_hours": 1503.21}, "rev-vdW-DF2": {"core_hours": 85.83}, "optB88-vdW": {"core_hours": 104.51}, "HSE06-D3(BJ)": {"core_hours": 100.11, "card_hours": 0.01}, "ωB97M-V": {"core_hours": 340.35, "card_hours": 0.03}, "searches, and other runs": {"core_hours": 660.64, "card_hours": 0.26}}}